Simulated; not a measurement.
{"formula": "Ce4MoO10", "space_group": "R-3m", "property": "a calculation that gave no result", "of": {"calculation": "magnetocrystalline anisotropy", "settings": {"functional": "r2SCAN", "self-consistent": true}}, "method": {"name": "magnetocrystalline anisotropy, for the crystal as relaxed in r²SCAN+U (U = 1 eV on Ce and 2.7 eV on Mo)", "program": "dft"}, "notes": ["The remaining notes are on the crystal's structure and ground state.", "The gap in r²SCAN+U may be too narrow, but a U on Mo or W can also open a gap in a crystal that is really a metal.", "r²SCAN+U can choose the wrong magnetic order, or give one to a crystal that really has none."], "caution": "The crystal's structure or ground state is in some doubt; see the notes after the results.", "structure": {"cell": {"a": 3.775, "c": 46.394}, "sites": [["Ce", "6c", 0, 0, 0.2013], ["Ce", "6c", 0, 0, 0.3961], ["Mo", "3a", 0, 0, 0], ["O", "6c", 0, 0, 0.0449], ["O", "6c", 0, 0, 0.1495], ["O", "6c", 0, 0, 0.2532], ["O", "6c", 0, 0, 0.3455], ["O", "6c", 0, 0, 0.448]], "relaxed_in": "r²SCAN+U (U = 1 eV on Ce and 2.7 eV on Mo)", "starting_structure": "a calculated one from the Alexandria database"}, "ground_state": {"method": "r²SCAN+U", "program": "dft", "energy_above_hull_meV_per_atom": 47, "magnetic_order": "ferromagnetic", "kind_of_order_is_decided_in_this_method": false}, "notes_on_the_results": {"notes": ["The anisotropy is not settled, since in a self-consistent run the spins turn away from a direction that was to be compared, as no symmetry holds them to it. Second variation alone doesn't have that trouble. The finest k-mesh has 100 points, with a smearing of 0.05 eV.", "The remaining notes are on the crystal's structure and ground state.", "The magnetic order is undecided, since the lowest states are too close to rank with confidence.", "A U works against bonds between atoms of Mo or W, and favours moments in their place. In this crystal, atoms of Mo or W have moments, and their polyhedra share edges or faces. Not all such neighbours really bond. But if these do, their moments, their couplings and the gap may be false, and a form with shorter bonds may be more stable. An oxide may also seem much more stable than it is: of 36 with such moments, the U lowered the energy above the hull in 28, and by over 100 meV per atom in 11."]}, "run_times": {"this_calculation": ["r²SCAN single point with force-theorem magnetic anisotropy, stopped by an error (15 atoms, 64 k-points, spin-polarised): 11 s on 16 vCPUs (AMD EPYC).", "r²SCAN single point, 2 runs (15 atoms, spin-polarised): 57 s (64 k-points) and 75 s (100 k-points) on 4 vCPUs (Intel Xeon).", "pymatgen, Ewald sums of magnetic dipoles: 1 s on 4 vCPUs (AMD EPYC).", "r²SCAN+SOC single point, 2 runs (15 atoms): 2.8 min (100 k-points) and 6.5 min (289 k-points) on 16 vCPUs.", "Together these used 2.7 vCPU-hours."]}}